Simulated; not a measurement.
{"material": "amorphous Ge₂₃Se₆₈Te₉", "nominal_atomic_percent": {"Ge": 23.0, "Se": 68.0, "Te": 9.0}, "how_its_cells_were_made": "A learned potential (a NEP) cooled 6 melts of about 100 atoms (starting temperature 1200 K) at 0.7 K/ps, under 0.3 GPa, and another, PET-MAD, annealed them. VASP, in r²SCAN+rVV10 without spin, then relaxed each glass's atoms and volume at 0 K. The melts were cooled under a load, which was chosen to bring six trial glasses near their measured densities. So fast a quench leaves more disorder than a real glass has, and the composition may really crystallise or unmix.", "cells": 6, "density": {"method": "The volume that VASP's r²SCAN+rVV10 gave after the learned potential's quench.", "known_error": "It was about 4% under the measured density in 32 chalcogenide glasses and films.", "g_per_cm3": 4.32}, "thermal_conductivity": {"method": "Calculated by the harmonic theory of Allen and Feldman, in r²SCAN+rVV10 without spin, by our plane-wave PAW DFT code. That relaxed each cell's atoms again at its volume, to 0.003 eV/Å, and found its force constants by perturbation theory, at 300 eV and Γ. They were interpolated to 4×4×4 wavevectors, with the long-ranged forces of the Born charges. A mode's diffusivity sums its couplings to the others by the heat flux, and we gave that sum's delta function a Gaussian's standard deviation of 0.36 to 0.37 meV, which is four spacings of the lower half of the modes. The modes have Bose–Einstein statistics, and the structure is frozen at every temperature. Anharmonicity, the long free paths of sound waves, any electrons' heat and a film's interfaces are left out.", "known_error": "It usually reads low, and it failed its check on changes. For about 35 chalcogenide glasses and films at room temperature, it gave a median of about 0.75 of the measured value, and 0.6 to 1.15 for eight in ten. Most bulk selenides read about 0.7, as did Ge₂Sb₂Te₅, the best-measured film, while one laboratory's films and two Te-rich glasses mostly read high. It followed the changes among bulk Ge–Ga–Se glasses, but among like tellurides it did worse than assuming none. Other temperatures are unchecked, and many such glasses soften or crystallise below 600 K.", "numerical_tests": "In tests on about ten chalcogenide cells, another k-point moved the value at 300 K by up to 4%, and the recommended 500 eV by about 1% at most. Leaving out the Born charges' forces lowered it by 2 to 6%. VASP's force constants, with our own sum, gave 7% more in one cell. Twice the atoms moved GeSe₂'s by −1 ± 3%.", "cautions": ["Some of these results are doubtful; see the notes after them."], "at_300_k_w_per_m_k": 0.131, "its_standard_error_over_the_cells": 0.003, "by_cell_at_300_k_w_per_m_k": {"1": 0.128, "2": 0.122, "3": 0.124, "4": 0.134, "5": 0.141, "6": 0.135}, "thermal_diffusivity_at_300_k_mm2_per_s": 0.105, "by_temperature_w_per_m_k": {"100 K": 0.118, "150 K": 0.125, "200 K": 0.128, "250 K": 0.13, "300 K": 0.131, "400 K": 0.132, "500 K": 0.132, "600 K": 0.132}, "notes_on_the_results": {"cautions": ["In cell 4, some interpolated modes away from Γ are imaginary, and are left out."]}}, "minimum_thermal_conductivity": {"method": "Cahill and Pohl's formula, for comparison, with the speeds of sound from Voigt's averages of VASP's r²SCAN+rVV10 elastic constants. For those a learned potential proposed how the ions follow a strain.", "known_error": "It reads high. For about 35 chalcogenides, the value at 300 K was a median 1.3 times the measured one, and 1.1 to 2.1 for eight in ten. Such cells' Young's moduli average about 14% under the measured ones, so the speeds are probably a little low.", "longitudinal_and_transverse_speeds_km_per_s": [2.06, 1.12], "at_300_k_w_per_m_k": 0.24, "at_high_temperature_w_per_m_k": 0.24}, "thermodynamics": {"method": "Our harmonic sums over the same r²SCAN+rVV10 modes of our DFT code, at constant volume.", "known_error": "They weren't checked against measurements. They leave out anharmonicity, expansion, the glass transition and the configurational entropy.", "heat_capacity_j_per_g_k": {"100 K": 0.21, "150 K": 0.251, "200 K": 0.271, "250 K": 0.282, "300 K": 0.288, "400 K": 0.295, "500 K": 0.298, "600 K": 0.3}, "vibrational_entropy_at_300_k_j_per_k_and_mole_of_atoms": 41.8, "zero_point_energy_mev_per_atom": 26.9}, "vibrations": {"method": "Our sums over the same harmonic r²SCAN+rVV10 modes and Allen–Feldman diffusivities of our DFT code, with the cells pooled. A participation ratio is 1 where all atoms share a mode's energy equally.", "known_error": "They weren't checked against measurements. In four cells of various glasses, VASP's wavenumbers agreed within about 5 cm⁻¹ (root mean square). So small a cell describes the lowest band poorly, and overstates a localised mode's participation ratio.", "columns": ["per cent of the modes", "their mean diffusivity in mm²/s", "per cent of the conductivity at 300 K", "their mean participation ratio at Γ", "per cent of the infrared intensity at Γ, by the Born charges of every cell"], "by_wavenumber_per_cm": {"0 to 20": [3.2, 0.425, 13.9, 0.37, 0.1], "20 to 40": [9.4, 0.261, 24.8, 0.44, 0.6], "40 to 60": [10.7, 0.189, 20.3, 0.44, 1.1], "60 to 80": [10.8, 0.145, 15.6, 0.44, 1.5], "80 to 100": [10.7, 0.096, 10.2, 0.41, 3.1], "100 to 120": [7.9, 0.067, 5.2, 0.36, 3.0], "120 to 140": [4.9, 0.037, 1.8, 0.25, 1.8], "140 to 160": [1.5, 0.016, 0.2, 0.16, 0.4], "160 to 180": [1.0, 0.004, 0.0, 0.05, 1.1], "180 to 200": [6.0, 0.013, 0.7, 0.11, 5.0], "200 to 220": [4.3, 0.01, 0.4, 0.09, 3.9], "220 to 240": [5.0, 0.007, 0.3, 0.06, 6.5], "240 to 260": [6.5, 0.035, 2.0, 0.14, 32.4], "260 to 280": [7.4, 0.038, 2.5, 0.17, 20.0], "280 to 300": [6.0, 0.028, 1.4, 0.14, 11.5], "300 to 320": [4.3, 0.017, 0.6, 0.1, 7.2], "320 to 340": [0.2, 0.002, 0.0, 0.05, 0.4], "340 to 360": [0.1, 0.002, 0.0, 0.02, 0.3]}}, "dielectric_response": {"method": "Perturbation theory in r²SCAN+rVV10 by our DFT code, on one shifted k-point, with the ions' part from the harmonic modes at Γ. One soft mode can dominate that part in a cell, so these are medians over every cell.", "known_error": "These weren't checked against measurements, and defect levels in a quenched cell's gap can inflate them. In 99 chalcogenide cells the electronic constant was a median 6% above that of a method in VASP, and the static one 9%. In cell 6, the program warned that the k-points may be too few for this response.", "electronic_dielectric_constant": 6.89, "static_dielectric_constant": 9.1, "mean_born_charges_e": {"Ge": 2.38, "Se": -0.89, "Te": 0.63}}, "run_times": ["r²SCAN+rVV10 relaxation, perturbation theory with a field and Allen–Feldman sums in our DFT code, 6 runs (100 atoms): 1,040 to 1,302 s each on 16 vCPUs (AMD EPYC)."]}